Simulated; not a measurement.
{"material": "amorphous SiO₂/largely crystalline HfO₂ with an oxide layer of 50% La and 50% Lu, at 3.6×10¹⁴ cations/cm²", "family": "thinner and thicker dipole layers between amorphous silica and largely crystalline hafnia", "design": {"dopant": "Lu", "codopant": "La", "share": 50, "cations": 4}, "added_cations_1e14_per_cm2": {"La": 1.81, "Lu": 1.81}, "method": "Learned potentials made this structure. NEP89 quenched the two films, and PET-MAD relaxed them, and then, with every mass set to 25 u, melted the middle of the stack at 5000 K, held it at 3200 K for 4.5 ps, cooled it to 1400 K in 9 ps and then to 100 K, and relaxed it. r²SCAN at 500 eV (PAW, Γ point, dipole correction) then relaxed it for up to 12 steps, towards 0.12 eV/Å. Atoms tagged 0 stayed where the potentials put them, and those tagged 2 moved as one body. The undoped stacks' and crystalline oxides' values were calculated beforehand in the DFT code, with the same PAW files. A threshold shift is the vacuum step of a blank, which is the same stack with a layer of HfO₂, less this stack's. The blank's layer has as many cations as this one. What HSE06 adds to the blank is taken from a blank with eight. No cell was tested for whether bonds still join the silica to the hafnia.", "check_against_measurements": "At this dose the method failed its check. With La, Al and Y, mean shifts from the blank were 0.165 V off, where predicting no shift gives 0.166, though the three came out in the measured order. From the stack with no layer, which wasn't the check's zero, they were 0.05 V off. The measured values were interpolated or scaled from other doses, and the other elements and quantities are unchecked at this one. Measured with La alone, in other stacks: −55 mV for each 10¹⁴/cm² (Suarez-Segovia et al., IEEE Electron Device Letters), and −0.35 V from a cap of unknown dose (Sato et al., VLSI Symposium 2008). No measured shift was compared for Lu.", "limits": "There is no silicon channel, gate metal or fixed charge, and the layer was put at the interface by hand. The potentials have no explicit long-range electrostatics. PET-MAD's energies favour large dipoles more than r²SCAN's do, so it probably exaggerates differences between layers. The slab's free faces can set its gap. The melt's height is fixed by an assumed volume for each oxide, which the added thickness mostly repeats.", "note": "This is one small glass. Its step scatters from glass to glass by 0.6 to 1.2 V, depending on the layer, so only the mean of many is a prediction. A state's shares are as the DFT code divides it among the atoms, and another division would give other shares.", "zero_of_the_shifts": "The blank only adds HfO₂ to HfO₂, which should shift nothing, yet its vacuum step lies 0.21 ± 0.05 V from that of the stack with no layer, for an unknown cause. So the zero of these shifts is unsure by about that much, and those from the blank were mostly more negative than the measured ones.", "threshold_shift_of_all_cells_V": {"mean": -0.319, "standard_error": 0.07, "cells": 128, "mean_from_the_stack_with_no_layer": -0.106}, "r2SCAN": {"vacuum_step_hafnia_less_silica_eV": 0.689, "slab_gap_eV": 3.303, "highest_filled_state_shares": {"Si": 0.01, "O": 0.96, "Hf": 0.02, "La": 0.0, "Lu": 0.0}, "lowest_empty_state_shares": {"Si": 0.35, "O": 0.65, "Hf": 0.0, "La": 0.0, "Lu": 0.0}, "threshold_shift_V": -1.841, "largest_force_left_eV_per_angstrom": 0.105, "dopants": {"La": {"effective_coordination_number": 5.05, "oxygen_bond_angstrom": 2.41, "share_of_its_oxygens_on_Si": 0.46, "share_of_its_oxygens_on_Hf": 0.62}, "Lu": {"effective_coordination_number": 4.77, "oxygen_bond_angstrom": 2.162, "share_of_its_oxygens_on_Si": 0.8, "share_of_its_oxygens_on_Hf": 0.4}}, "Si_O_Si_bridges": 41, "oxygens_on_one_Si": 13, "O_O_bonds": 0}, "structure_from_the_learned_potentials": {"cell_angstrom": [10.5, 10.5, 28.0], "elements": "Si O O O O Si O Si O O O O O O O O Si O O O O Si Si O Si Si Si Si O O O O O O O O O Si O O O Si Si O O O Si O Si Si Si Si O O Si O O O O O O O Si Si O O Si Si O Si O O Hf O O O Hf O O Hf O Hf Hf Hf O O O Hf Hf Hf O O O O O O O O O O O Hf O Hf Hf O O O Hf Hf O Hf O Hf O O O O O Hf Hf O O O O O Hf O O O O Hf Hf O Hf O O O O O O O Hf Hf O La O O O Lu Lu O La O", "tags": "1111100110011010000000000111011101111111110010011001101101101011000000012121111111212112121212121221222211211111112122222122211122122111222212221111111111", "positions_angstrom": [[3.612, 4.088, 15.181], [5.147, 2.435, 11.676], [9.494, 10.29, 14.477], [3.097, 4.309, 11.373], [4.119, 10.291, 10.559], [8.188, 0.898, 6.89], [1.486, 5.811, 5.241], [4.1, 9.462, 12.006], [3.161, 5.649, 15.016], [5.612, 6.841, 7.238], [10.018, 4.666, 8.5], [8.407, 3.615, 10.265], [9.831, 5.159, 14.151], [2.063, 1.444, 7.861], [8.77, 8.848, 10.534], [3.98, 1.221, 5.912], [5.26, 0.381, 6.483], [0.76, 6.857, 7.556], [5.217, 0.581, 8.084], [10.128, 4.132, 5.994], [8.543, 2.496, 7.217], [6.962, 6.324, 8.036], [1.515, 7.2, 6.15], [6.756, 0.891, 6.078], [4.861, 9.972, 9.192], [1.621, 4.93, 11.263], [9.927, 3.247, 9.93], [9.658, 1.096, 13.487], [9.312, 0.175, 5.916], [4.314, 7.886, 12.077], [8.661, 6.183, 10.887], [2.561, 1.94, 12.168], [3.102, 7.544, 6.364], [9.908, 7.533, 12.732], [1.289, 5.795, 12.559], [5.174, 10.156, 13.034], [6.304, 9.442, 9.783], [9.531, 3.759, 14.96], [1.519, 0.234, 10.198], [10.316, 1.883, 9.183], [6.643, 5.479, 9.407], [3.778, 3.031, 12.173], [1.259, 4.335, 5.954], [4.125, 8.691, 8.499], [1.484, 5.755, 9.849], [7.865, 5.227, 7.171], [2.407, 1.551, 6.231], [7.343, 7.902, 12.549], [0.222, 6.43, 13.648], [0.943, 5.465, 8.377], [9.067, 4.085, 7.249], [7.78, 9.14, 9.242], [2.554, 9.837, 12.424], [0.387, 9.993, 7.78], [8.664, 7.617, 11.679], [7.925, 3.479, 14.921], [1.448, 0.438, 5.535], [8.144, 1.237, 12.853], [6.752, 4.754, 12.078], [7.754, 7.709, 8.469], [0.497, 3.736, 10.991], [8.077, 10.421, 8.235], [7.532, 5.015, 10.714], [1.747, 0.58, 11.805], [0.643, 8.482, 5.598], [5.111, 9.277, 6.159], [0.287, 9.986, 6.157], [4.492, 8.036, 7.042], [2.027, 2.975, 5.497], [0.948, 0.635, 8.781], [1.867, 4.512, 7.458], [2.105, 10.028, 15.034], [8.34, 9.731, 21.22], [0.4, 2.822, 18.69], [4.459, 9.724, 22.707], [5.63, 0.277, 17.404], [9.576, 1.223, 18.57], [3.115, 2.736, 19.098], [8.095, 1.2, 17.095], [1.972, 6.515, 16.629], [5.542, 5.945, 18.274], [4.391, 7.838, 18.596], [0.505, 0.97, 22.318], [0.503, 9.632, 15.824], [7.224, 0.982, 20.937], [0.346, 6.028, 17.99], [2.475, 2.953, 15.254], [5.756, 0.977, 22.331], [7.112, 6.451, 17.158], [3.097, 6.215, 21.226], [3.589, 9.68, 19.132], [1.65, 9.717, 22.745], [3.485, 7.758, 16.827], [4.459, 6.219, 22.708], [3.204, 6.247, 19.133], [1.651, 6.215, 22.745], [0.38, 0.788, 17.015], [6.904, 6.231, 22.759], [1.654, 2.716, 22.744], [8.53, 6.252, 19.068], [4.509, 4.475, 20.743], [0.507, 7.968, 22.322], [4.505, 0.972, 20.746], [0.506, 4.468, 22.321], [1.715, 2.595, 17.134], [5.935, 1.8, 15.02], [4.462, 2.727, 22.7], [2.52, 4.559, 17.292], [6.72, 2.753, 16.63], [9.86, 7.772, 18.548], [4.302, 3.771, 13.626], [4.341, 1.079, 18.663], [0.82, 7.19, 14.958], [9.555, 4.428, 18.426], [9.752, 0.982, 20.734], [3.113, 1.158, 17.111], [9.756, 7.976, 20.738], [4.509, 7.967, 20.748], [9.709, 9.731, 22.692], [5.756, 4.477, 22.333], [8.342, 6.231, 21.226], [6.642, 9.421, 15.369], [7.227, 7.979, 20.941], [6.905, 2.728, 22.753], [6.902, 9.728, 22.75], [8.639, 7.994, 16.945], [4.241, 4.431, 18.445], [6.297, 8.276, 18.071], [1.978, 0.967, 20.93], [9.71, 6.225, 22.699], [8.441, 2.773, 19.149], [8.34, 2.732, 21.222], [3.095, 9.718, 21.228], [7.824, 4.523, 17.257], [7.341, 9.732, 17.171], [4.868, 3.98, 16.255], [9.754, 4.479, 20.737], [1.982, 7.966, 20.936], [7.227, 4.484, 20.942], [1.978, 4.467, 20.931], [10.268, 3.746, 16.417], [9.712, 2.727, 22.694], [5.758, 7.975, 22.335], [3.095, 2.719, 21.223], [0.889, 8.417, 17.392], [4.29, 0.032, 15.366], [0.232, 0.719, 12.332], [10.16, 2.485, 14.132], [5.598, 2.784, 18.366], [7.239, 9.805, 13.486], [6.595, 2.757, 13.219], [6.435, 6.466, 15.353], [5.294, 6.379, 13.482], [8.836, 9.758, 18.931]]}, "structure_after_r2SCAN": {"cell_angstrom": [10.5, 10.5, 28.0], "elements": "Si O O O O Si O Si O O O O O O O O Si O O O O Si Si O Si Si Si Si O O O O O O O O O Si O O O Si Si O O O Si O Si Si Si Si O O Si O O O O O O O Si Si O O Si Si O Si O O Hf O O O Hf O O Hf O Hf Hf Hf O O O Hf Hf Hf O O O O O O O O O O O Hf O Hf Hf O O O Hf Hf O Hf O Hf O O O O O Hf Hf O O O O O Hf O O O O Hf Hf O Hf O O O O O O O Hf Hf O La O O O Lu Lu O La O", "tags": "1111100110011010000000000111011101111111110010011001101101101011000000012121111111212112121212121221222211211111112122222122211122122111222212221111111111", "positions_angstrom": [[3.305, 4.194, 14.981], [4.933, 2.436, 11.501], [9.219, 10.306, 14.306], [2.955, 4.3, 11.228], [4.029, 10.344, 10.473], [8.188, 0.898, 6.89], [1.486, 5.811, 5.241], [3.976, 9.452, 11.867], [2.976, 5.781, 14.838], [5.612, 6.841, 7.238], [10.018, 4.666, 8.5], [8.332, 3.58, 10.14], [9.612, 5.182, 13.908], [2.063, 1.444, 7.861], [8.758, 8.84, 10.495], [3.98, 1.221, 5.912], [5.26, 0.381, 6.483], [0.76, 6.857, 7.556], [5.217, 0.581, 8.084], [10.128, 4.132, 5.994], [8.543, 2.496, 7.217], [6.962, 6.324, 8.036], [1.515, 7.2, 6.15], [6.756, 0.891, 6.078], [4.861, 9.972, 9.192], [1.509, 4.972, 11.24], [9.874, 3.232, 9.919], [9.426, 1.088, 13.3], [9.312, 0.175, 5.916], [4.172, 7.88, 11.827], [8.628, 6.125, 10.802], [2.375, 1.947, 12.129], [3.102, 7.544, 6.364], [9.813, 7.57, 12.628], [1.21, 5.842, 12.527], [5.052, 10.141, 12.871], [6.294, 9.45, 9.788], [9.249, 3.796, 14.709], [1.461, 0.182, 10.182], [10.333, 1.902, 9.154], [6.582, 5.471, 9.367], [3.594, 3.033, 12.061], [1.259, 4.335, 5.954], [4.125, 8.691, 8.499], [1.421, 5.814, 9.841], [7.865, 5.227, 7.171], [2.407, 1.551, 6.231], [7.206, 7.805, 12.354], [0.069, 6.449, 13.555], [0.943, 5.465, 8.377], [9.067, 4.085, 7.249], [7.767, 9.145, 9.233], [2.461, 9.828, 12.366], [0.387, 9.993, 7.78], [8.589, 7.57, 11.578], [7.646, 3.541, 14.653], [1.448, 0.438, 5.535], [7.944, 1.181, 12.599], [6.666, 4.679, 11.967], [7.754, 7.709, 8.469], [0.368, 3.796, 10.997], [8.077, 10.421, 8.235], [7.482, 4.97, 10.646], [1.609, 0.56, 11.79], [0.643, 8.482, 5.598], [5.111, 9.277, 6.159], [0.287, 9.986, 6.157], [4.492, 8.036, 7.042], [2.027, 2.975, 5.497], [0.948, 0.635, 8.781], [1.867, 4.512, 7.458], [1.751, 10.134, 14.8], [7.903, 9.862, 20.889], [0.05, 2.94, 18.433], [4.022, 9.855, 22.375], [5.333, 0.331, 17.195], [9.235, 1.35, 18.28], [2.729, 2.829, 18.766], [7.792, 1.292, 16.789], [1.774, 6.637, 16.533], [5.183, 6.067, 17.994], [4.088, 8.007, 18.293], [0.068, 1.1, 21.986], [0.219, 9.69, 15.671], [6.788, 1.113, 20.606], [0.004, 6.115, 17.734], [2.083, 3.15, 14.985], [5.319, 1.108, 22.0], [6.802, 6.565, 16.93], [2.66, 6.346, 20.895], [3.187, 9.812, 18.812], [1.213, 9.848, 22.413], [3.247, 8.011, 16.501], [4.022, 6.349, 22.377], [2.789, 6.448, 18.715], [1.214, 6.345, 22.414], [0.093, 0.877, 16.792], [6.467, 6.361, 22.427], [1.217, 2.846, 22.413], [8.161, 6.371, 18.75], [4.072, 4.605, 20.412], [0.07, 8.098, 21.99], [4.068, 1.103, 20.414], [0.069, 4.598, 21.989], [1.391, 2.691, 16.872], [5.644, 1.842, 14.83], [4.025, 2.857, 22.368], [2.215, 4.648, 17.037], [6.411, 2.846, 16.418], [9.544, 7.868, 18.278], [4.072, 3.81, 13.475], [3.984, 1.181, 18.346], [0.587, 7.211, 14.877], [9.213, 4.534, 18.138], [9.315, 1.112, 20.402], [2.842, 1.293, 16.74], [9.319, 8.106, 20.406], [4.072, 8.097, 20.417], [9.272, 9.861, 22.36], [5.319, 4.608, 22.002], [7.905, 6.361, 20.895], [6.362, 9.454, 15.145], [6.79, 8.109, 20.609], [6.468, 2.859, 22.422], [6.465, 9.859, 22.419], [8.374, 8.107, 16.654], [3.932, 4.52, 18.169], [6.019, 8.369, 17.826], [1.541, 1.098, 20.598], [9.274, 6.356, 22.368], [8.053, 2.886, 18.813], [7.903, 2.862, 20.891], [2.658, 9.849, 20.896], [7.484, 4.632, 16.963], [7.06, 9.831, 16.926], [4.554, 4.032, 16.054], [9.317, 4.61, 20.406], [1.546, 8.096, 20.605], [6.79, 4.614, 20.611], [1.542, 4.597, 20.6], [9.94, 3.788, 16.176], [9.276, 2.858, 22.362], [5.321, 8.105, 22.004], [2.658, 2.849, 20.891], [0.653, 8.508, 17.254], [4.016, -0.032, 15.138], [0.066, 0.678, 12.219], [9.878, 2.511, 13.896], [5.266, 2.875, 18.146], [7.099, 9.714, 13.301], [6.397, 2.67, 13.038], [6.168, 6.575, 15.11], [5.095, 6.328, 13.26], [8.489, 9.874, 18.627]]}, "run_times": ["melt and quench of 2 cells with the learned potential PET-MAD, 64 runs (154 atoms): 2,233 to 4,545 s each on 4 vCPUs (AMD EPYC, Intel Xeon).", "r²SCAN relaxation, 128 runs (154 atoms): 103 to 852 s each on 16 vCPUs (AMD EPYC, Intel Xeon).", "HSE06 single point, 4 runs (154 atoms): 422 to 694 s each on 16 vCPUs (AMD EPYC)."]}